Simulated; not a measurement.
{"formula": "La2MgTiO6", "space_group": "P2_1/c", "property": "an insulator's band gap by Slater's half-occupation idea, a semilocal stand-in for GW", "method": {"name": "the DFT-1/2 method, starting from the crystal as relaxed in r²SCAN", "program": "VASP 6.6.1; Quantum ESPRESSO 7.5 for the free atoms' tabulated potentials", "run_in": "PBEsol-1/2", "in_general": "Ferreira, Marques and Teles's method (2008) adds to PBEsol the change in an atom's potential on losing half an electron, cut off to give the widest gap. It is self-consistent, without spin–orbit coupling. Quantum ESPRESSO's atomic code gives that change in the potential, and VASP the levels. Our own scripts trim the change, add it to the PAW data, choose the shells and radii, and find the band edges.", "caveats": ["Its base functional and its rule for d shells were kept here partly because the alternatives overshot measured gaps further, and this crystal may have been among those compared."]}, "structure": {"cell": {"a": 5.558, "b": 5.588, "c": 9.624, "beta": 125.19}, "sites": [["La", "4e", 0.2562, 0.0323, 0.7495], ["Mg", "2a", 0, 0, 0], ["Ti", "2d", 0.5, 0, 0.5], ["O", "4e", 0.1795, 0.0172, 0.257], ["O", "4e", 0.2632, 0.7084, 0.0403], ["O", "4e", 0.3342, 0.221, 0.042]], "relaxed_in": "r²SCAN", "starting_structure": "a measured one from the Crystallography Open Database"}, "values": {"band_gap_in_PBEsol-1/2_in_eV": 4.85, "excess_of_the_least_direct_gap_over_the_band_gap_in_PBEsol-1/2_in_eV": 0}, "notes_on_the_results": {"notes": ["Band gap in PBEsol-1/2, by VASP, on the structure that r²SCAN gave: 4.85 eV, direct, at Γ.", "In plain PBEsol, the valence top's projection on the atoms' orbitals is 95% O p. Half an electron was taken from O 2p.", "The radius was scanned on a coarser k-mesh, where plain PBEsol gives a gap of 3.22 eV. With O 2p's potential cut off at 1.24, 1.45 and 1.70 Å, the gap is 4.59, 4.84 and 4.69 eV, so 1.48 Å was taken, at the peak of a curve through those.", "With the correction, the projection is 95% O p at the valence top, and 84% Ti d at the conduction bottom.", "Band gap in r²SCAN itself, by our DFT code in the ground state: 3.68 eV, direct, at Γ."]}, "run_times": {"this_calculation": ["VASP, PBEsol-1/2 ground state and band-edge search, with the coarser runs that choose the correction (20 atoms, 36 k-points): 19 min on 16 vCPUs (AMD EPYC)."]}}